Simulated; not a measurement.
{"formula": "YNiO3", "space_group": "R-3c", "property": "magnetic ordering temperature, exchange couplings and magnons", "method": {"name": "r²SCAN linear response, with a classical Monte Carlo", "program": "The DFT code and UppASD 6.0.2"}, "notes": ["The spins are turned slightly, with all the electrons free to relax, and the energy is mapped on E = −Σ J e·e over pairs of unit vectors, so a positive J favours parallel spins.", "The response leaves out the U with which the crystal was relaxed.", "The Curie–Weiss temperature is much rougher than an ordering temperature, and can have the wrong sign where couplings compete.", "A coupling's neighbours are the number of such pairs that an atom of its first site has, on average.", "The remaining notes are on the crystal's structure and ground state.", "r²SCAN+U can choose the wrong magnetic order, or give one to a crystal that really has none."], "caution": "Some of these results are doubtful; see the notes after them.", "structure": {"cell": {"a": 5.395, "c": 12.486}, "sites": [["Y", "6a", 0, 0, 0.25], ["Ni", "6b", 0, 0, 0], ["O", "18e", 0.413, 0, 0.25]], "relaxed_in": "r²SCAN+U (U = 2.4 eV on Ni)", "starting_structure": "a calculated one from the Alexandria database"}, "values": {"curie_temperature_K": 467, "mean_field_temperature_K": 737, "curie_weiss_temperature_K": 737, "model_keeps_the_order": true, "magnon_bandwidth_meV": 926, "spin_wave_stiffness_meV_Å2": 561, "exchange_stiffness_pJ_per_m": 4.3, "mean_spins_with_what_they_induce_μB": {"Ni": 1.0}, "chief_couplings": [{"pair": "Ni–Ni", "distance_Å": 3.75, "neighbours": 6, "J_meV": 38.5}, {"pair": "Ni–Ni", "distance_Å": 5.2, "neighbours": 6, "J_meV": -2.2}, {"pair": "Ni–Ni", "distance_Å": 5.39, "neighbours": 6, "J_meV": -2.6}, {"pair": "Ni–Ni", "distance_Å": 7.49, "neighbours": 6, "J_meV": -2.2}]}, "ground_state": {"method": "r²SCAN+U", "program": "dft", "energy_above_hull_meV_per_atom": 47, "magnetic_order": "ferromagnetic"}, "notes_on_the_results": {"notes": ["An oxide or a halide without a gap is often a false metal, whose couplings can be far from the real crystal's.", "In this calculation it is a metal.", "All of one atom's couplings add up to: Ni +191 meV. The model fades them out between 12 and 24 Å, and each sum is of the faded ones, though the chief couplings are given whole.", "In the model this order is stable against every small turn, so no spiral, canting or other order lies lower.", "Moments this small change their size as they turn, which the model leaves out, so the temperatures may be wrong by a factor of two or more.", "The magnons are from linear spin-wave theory without anisotropy. The higher magnons would be broadened by the electrons' spin flips. The model holds these small moments at a fixed size, so its magnons may be far off.", "The response is on a k-mesh of 1,024 points, with a smearing of 0.1 eV.", "A metal's distant couplings converge slowly. In our test on 142 metals of up to 16 atoms, by the force theorem, a k-mesh 1.5 times as fine, with the couplings faded out by 36 Å, changed the mean-field temperature by a median 1%. It changed those stiffnesses and magnon speeds that we would give as values by a median 3%, and one in ten by over 14%, and it reversed the order's stability against small turns in 9 of the metals.", "The remaining notes are on the crystal's structure and ground state.", "The crystal lies 47 meV per atom above another structure of this formula, one from the Materials Project in space group Pnma.", "The Ni ions lie on a symmetry axis and, by a rough count from the net moment, may have their d level partly filled, and no run started from a Jahn–Teller distortion that alternates from ion to ion. So r²SCAN+U could have missed a gap that needs such a distortion, or an order of the orbitals or charges.", "The crystal comes out as a metal with its U, which suits insulators: a U favours moments, and an order of charges or orbitals that would open a gap can be missed."]}, "run_times": {"this_property": ["r²SCAN single point (10 atoms, 175 k-points, spin-polarised, light settings): 11 s on 4 vCPUs (AMD EPYC).", "r²SCAN single point with exchange couplings (10 atoms, 1,024 k-points, spin-polarised): 4.2 min on 8 vCPUs (Intel Xeon).", "UppASD, classical Heisenberg Monte Carlo temperature scan with the model's ground state and spin waves (2 spins and 1,104 couplings per cell, supercells of some thousands of spins): 5.2 min on 2 vCPUs (Intel Xeon).", "Together these used 45 vCPU-minutes."]}}